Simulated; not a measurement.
{"formula": "Li2Fe3SbO8", "space_group": "P6_3mc", "property": "refractive index and optical absorption", "method": {"name": "r²SCAN+U by independent particles, moved to HSE06's gap, without excitons, local fields, phonons or spin–orbit coupling", "program": "dft", "known_error": "We have no test on magnets, and in our tests on 54 other crystals with direct gaps over 1.2 eV, it missed the refractive index measured below the gap by 3% on average."}, "notes": ["In a magnet one shift for all transitions is crude, and those within an ion's own shell, which colour many such crystals, are missing. Its magnetic order, with its orbitals, has less symmetry than the given structure, and so adds to any difference between polarisations. Domains, or warmth, would average that part out. If p, d or f levels of Sb form a band edge, spin–orbit coupling mixes them, which can brighten a weak or forbidden transition, though not one that parity forbids, and can shrink the spread between polarisations.", "The onsets share the error of HSE06's gap. In our tests on 44 magnetic insulators of 3d metals, HSE06 missed the measured gap, mostly an edge of absorption, by 0.7 eV on average, and was usually too wide.", "The remaining notes are on the crystal's structure and ground state.", "In our tests on oxides, the gap in r²SCAN with a U missed measured ones by 0.5 eV on average, and was about as often too wide as too narrow.", "r²SCAN+U can choose the wrong magnetic order, or give one to a crystal that really has none."], "caution": "Some of these results are doubtful; see the notes after them.", "values": {"refractive_index_at_long_wavelengths": 2.05, "electronic_permittivity": 4.2, "refractive_index_at_589_nm": 2.13, "refractive_index_at_589_nm_by_polarisation": {"across c": 2.15, "along c": 2.08}, "birefringence_at_long_wavelengths": 0.051, "birefringence_at_589_nm": 0.066, "abbe_number": 17, "onset_of_direct_absorption_at_1_per_μm_eV": 3.14, "onset_above_band_gap_eV": 0.14, "onset_of_direct_absorption_at_10_per_μm_eV": 3.89, "direct_absorption_at_589_nm_per_μm": 0, "efficiency_of_an_ideal_solar_cell_0.5_μm_thick_by_direct_absorption_percent": 2.5}, "structure": {"cell": {"a": 5.939, "c": 9.628}, "sites": [["Li", "2a", 0, 0, 0], ["Li", "2b", "1/3", "2/3", 0.0848], ["Fe", "6c", 0.1704, 0.8296, 0.7752], ["Sb", "2b", "1/3", "2/3", 0.5014], ["O", "2a", 0, 0, 0.187], ["O", "2b", "1/3", "2/3", 0.8831], ["O", "6c", 0.1681, 0.8319, 0.3939], ["O", "6c", 0.4813, 0.5187, 0.6412]], "relaxed_in": "r²SCAN+U (U = 2.5 eV on Fe)", "starting_structure": "a calculated one from the Materials Project"}, "ground_state": {"method": "r²SCAN+U", "program": "dft", "energy_above_hull_meV_per_atom": 16, "magnetic_order": "antiferromagnetic"}, "notes_on_the_results": {"notes": ["Every transition is moved up by 1.00 eV, which makes the least direct gap 3.00 eV, as in HSE06. That is also its band gap.", "The transition across r²SCAN+U's least direct gap is forbidden or nearly so: its Kane energy 2|p|²/m is under 0.01 eV. The first transition at that point whose mean Kane energy is 1 eV or more lies 2.28 eV higher.", "Some polarisation reaches 1 per μm at 3.10 eV, and at 3.44 eV all of them do, a spread of 0.35 eV. By axis, it is first reached at 3.12 eV across c and 3.44 eV along c. In between, the strongest absorption falls back to 1.3 per μm, at 3.36 eV.", "Up to 10 eV, the mean ε₂, smoothed by 0.1 eV, has a peak of 5.0 at 6.3 eV.", "Sunlight (AM1.5G) offers 1.9 mA/cm² above the band gap of 3.00 eV, of which a film 500 nm thick on a mirror, with no reflection at its front, absorbs 1.0. With only the radiative loss of a perfect absorber with that gap, a film's efficiency would be 2.5%.", "The order of its spins splits polarisations that the given structure makes alike, so the spread of the onsets is unsure, and the birefringence may owe something to that order.", "The remaining notes are on the crystal's structure and ground state.", "In its magnetic order, a distortion shifts atoms by up to 0.01 Å, which is averaged out in the structure that is given."]}, "run_times": {"this_property": ["HSE06 single point with band energies (56 atoms, 18 k-points, bands at 8 k-points, spin-polarised): 5.2 min on 32 vCPUs (Intel Xeon).", "r²SCAN+U single point with independent-particle optics (56 atoms, 72 k-points, 36-point k-mesh for the optics, 434 bands, k·p interpolation between the k-points, spin-polarised): 5.1 min on 16 vCPUs (Intel Xeon).", "r²SCAN+U single point with independent-particle optics (56 atoms, 72 k-points, 1 k-point for the optics, 134 empty bands, spin-polarised): 4.9 min on 16 vCPUs (Intel Xeon).", "Together these used 5.5 vCPU-hours."]}}